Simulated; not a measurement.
{"formula": "RbNaAgF6", "space_group": "C2", "property": "magnetic ground state among collinear orders", "method": {"name": "r²SCAN", "program": "dft", "known_error": "On insulators without a U in our tests, it told rightly whether a magnet has a net moment or is an antiferromagnet in 124 of 135, missed measured ordered moments by 0.4 μB on average, and gave an order to 9 of 22 that really have none. Its competing phases and elements may have used any of our builds. Put on one zero, their energies agreed within 0.13 meV per atom in nine of ten, but about one magnetic run in fifty ended in another state."}, "notes": ["The moments are spins alone, and a site's is that within a sphere whose radius is about 0.4 of its atom's shortest bond.", "A label such as F2 counts that element's sites, in the structure's order."], "caution": "Some of these results are doubtful; see the notes after them.", "values": {"magnetic_order": "ferromagnetic", "kind_of_order_is_decided_in_this_method": false, "net_moment_μB_per_formula_unit": 1.0, "magnetisation_T": 0.07, "site_moments_μB": {"Ag": 0.38, "F2": 0.03, "F3": 0.24}, "list_of_orders": [{"order": "spins opposed in none of the Ag–Ag pairs at 5.63 Å and all at 5.93 Å", "energy_meV_per_magnetic_atom": 0.0}, {"order": "spins opposed in half of the Ag–Ag pairs at 5.63 Å and all at 5.93 Å", "energy_meV_per_magnetic_atom": 0.0}, {"order": "parallel spins", "energy_meV_per_magnetic_atom": 0}, {"order": "spins opposed in half of the Ag–Ag pairs at 5.63 Å and none at 5.93 Å", "energy_meV_per_magnetic_atom": 0.0}, {"order": "spins opposed in all of the Ag–Ag pairs at 5.63 Å and none at 5.93 Å", "energy_meV_per_magnetic_atom": 0.1}]}, "structure": {"cell": {"a": 5.872, "b": 9.614, "c": 5.929, "beta": 91.28}, "sites": [["Rb", "2a", 0, 0, 0], ["Na", "2b", 0, 0.6758, 0.5], ["Ag", "2b", 0, 0.3322, 0.5], ["F", "4c", 0.1391, 0.4774, 0.6792], ["F", "4c", 0.1545, 0.1926, 0.6795], ["F", "4c", 0.217, 0.821, 0.7092]], "relaxed_in": "r²SCAN", "starting_structure": "a calculated one from the Alexandria database"}, "ground_state": {"method": "r²SCAN", "program": "dft", "energy_above_hull_meV_per_atom": 30}, "notes_on_the_results": {"notes": ["By their coarse meshes of k-points, the list's energies can be several meV off.", "The lowest orders that were compared lie within 1 meV per magnetic atom of each other, so in this method the crystal would order only below about 10 K, if at all, unless other pairs of spins couple more strongly.", "The magnetic order is undecided, since the lowest states are too close to rank with confidence. One of them has opposed spins and no net moment, and the values are for another.", "This is the lowest state found from seven collinear starts. The list's distances and energies, per Ag, are from rougher runs with fewer k-points, on the structure relaxed from parallel spins. With the full k-points, and relaxed only where that promised a gain, the best other state lies within 0.1 meV per Ag of it. The list leaves out further states, from +0.1 up.", "Without a U, the gap in r²SCAN of a compound with moments on an open d shell can be several times too narrow."]}}